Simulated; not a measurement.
{"formula": "Li3RhH6", "space_group": "Pnma", "property": "relaxed structure and formation energy", "method": {"name": "r²SCAN", "program": "dft", "known_error": "On compounds other than oxides and halides in our tests, it missed measured formation enthalpies by 0.06 eV per atom and volumes by 1.6% on average. Its competing phases and elements may have used one too. Put on one zero, their energies agreed within 0.13 meV per atom in nine of ten, but about one magnetic run in fifty ended in another state."}, "notes": ["A learned potential took the relaxation's first steps, and DFT finished it. No distortion of lower symmetry was looked for, except any that an order of spins or orbitals brings, so the crystal may be unstable against one.", "The hull is built from a list of measured and predicted phases of these elements, in the same method. Most of those were relaxed by a learned potential and then loosely by DFT, which in a few left the potential's cell as it was.", "In our tests the cohesive energies of 22 transition metals missed by 0.4 eV per atom on average, and a compound carries its elements' errors in proportion.", "The formation energy leaves out zero-point energy, which matters with so much hydrogen.", "A label such as Li1 counts that element's sites, in the structure's order.", "The formation energy is relative to bcc Li, fcc Rh and H₂ molecules.", "Our list of phases has no other structure of this formula, so none was compared.", "The gap in r²SCAN is typically 20 to 30% too narrow, by our tests."], "values": {"formation_energy_eV_per_atom": -0.474, "energy_above_hull_meV_per_atom": 0, "cohesive_energy_eV_per_atom": 2.89, "band_gap_eV": 2.88, "gap_is_direct": false, "least_direct_gap_eV": 3.14, "density_g_per_cm3": 2.55, "volume_Å3_per_atom": 8.44, "magnetic_order": "none", "dimensions_of_bonding": 3, "is_polar": false, "nearest_neighbours_Å": {"Rh–H": 1.62, "Li–H": 1.84}, "neighbours": {"Li1": "7 H at 2.06 to 2.19 Å", "Li2": "7 H (3 at 1.84 to 1.99 and 4 at 2.28 to 2.41 Å)", "Li3": "10 H (4 at 1.89 to 2.08 and 6 at 2.39 to 2.45 Å)", "Rh": "6 H (1 at 1.62, 1 at 1.64 and 4 at 1.65 Å) [RhH₆ octahedron]", "H1": "1 Rh at 1.64 Å and 4 Li (1 at 1.84, 1 at 1.96 and 2 at 2.39 Å)", "H2": "1 Rh at 1.62 Å and 4 Li (1 at 1.89, 1 at 2.14 and 2 at 2.41 Å)", "H3": "1 Rh at 1.65 Å and 4 Li (1 at 1.99, 2 at 2.08 and 1 at 2.45 Å)", "H4": "1 Rh at 1.65 Å and 4 Li at 2.06 to 2.43 Å"}, "shortest_distances_of_other_pairs_Å": {"Li–Rh": 2.68, "Li–Li": 2.76}, "lowest_mixture_of_other_formulas": [{"formula": "Li2RhH4", "space_group": "I4/mmm", "share_of_atoms": 0.7, "formation_energy_eV_per_atom": -0.454, "structure_is_from": "Alexandria"}, {"formula": "LiH", "space_group": "Fm-3m", "share_of_atoms": 0.2, "formation_energy_eV_per_atom": -0.468, "structure_is_from": "the Materials Project"}, {"formula": "H2", "share_of_atoms": 0.1}], "energy_above_that_mixture_meV_per_atom": -63}, "structure": {"cell": {"a": 8.43, "b": 4.729, "c": 8.467}, "sites": [["Li", "4c", 0.0427, 0.25, 0.1299], ["Li", "4c", 0.2236, 0.25, 0.7479], ["Li", "4c", 0.3995, 0.25, 0.0229], ["Rh", "4c", 0.2258, 0.25, 0.3967], ["H", "4c", 0.1171, 0.25, 0.5578], ["H", "4c", 0.3286, 0.25, 0.2345], ["H", "8d", 0.106, 0.0079, 0.3244], ["H", "8d", 0.1546, 0.5037, 0.9665]], "relaxed_in": "r²SCAN", "before_relaxation": {"source": "a calculated one from the Materials Project", "space_group": "Pnma", "cell": {"a": 8.407, "b": 4.708, "c": 8.454}, "sites": [["Li", "4c", 0.0442, 0.25, 0.129], ["Li", "4c", 0.2203, 0.25, 0.746], ["Li", "4c", 0.3971, 0.25, 0.02], ["Rh", "4c", 0.2263, 0.25, 0.3947], ["H", "4c", 0.1159, 0.25, 0.5552], ["H", "4c", 0.3305, 0.25, 0.233], ["H", "8d", 0.1073, 0.0063, 0.3209], ["H", "8d", 0.1543, 0.5021, 0.9653]]}}, "notes_on_the_results": {"notes": ["Through its 7 H, Li1 shares faces with 1 Li and 1 Rh, edges with 6 Li and 1 Rh, and corners with 6 Li and 2 Rh. Through its 7 H, Li2 shares faces with 1 Li and 2 Rh, edges with 5 Li, and corners with 7 Li and 1 Rh. Through its 10 H, Li3 shares faces with 4 Li and 3 Rh, edges with 3 Li, and corners with 9 Li and 1 Rh. Through its 6 H, Rh shares faces with 6 Li, an edge with 1 Li, and corners with 4 Li.", "The relaxed crystal is itself among the listed phases, one from the Materials Project, and the Materials Project or the COD lists a sample in its space group.", "No moments survive from a start with parallel spins.", "The band gap is indirect, from Γ to a point near k = (0, 0.42, 0). The least direct gap lies at a point near k = (0, 0.4, 0). Here k is in the reciprocal axes of the conventional cell."]}, "run_times": {"relaxation_and_ground_state": ["The learned potential PET-MAD, first guess at the structure, which DFT may not use (40 atoms): 9 s on 4 vCPUs (AMD EPYC).", "r²SCAN single point (40 atoms, 24 k-points, spin-polarised): 13 s on 4 vCPUs (AMD EPYC).", "r²SCAN single point (40 atoms, 128 k-points): 11 s on 16 vCPUs (AMD EPYC).", "r²SCAN relaxation (40 atoms, 24 k-points, 7 steps): 6 s on 16 vCPUs (AMD EPYC).", "r²SCAN single point with band energies, 2 runs (40 atoms, 24 k-points): 7 s (bands at 16 k-points) and 8 s (bands at 52 k-points) on 16 vCPUs (AMD EPYC).", "Together these used 10 vCPU-minutes."]}}